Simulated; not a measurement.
{"material": "amorphous Hf₀.₇Ta₀.₃O₂.₁₅ on 4H-SiC", "family": "amorphous insulators on GaN and silicon carbide", "design": {"channel": "4H-SiC", "host": "Hf", "guest": "Ta", "share": 0.3, "nitrogen": 0}, "what": "one cell of amorphous Hf₀.₇Ta₀.₃O₂.₁₅", "formula": "Hf23Ta10O71", "method": "Quenched from the melt with the learned potential PET-MAD, which also gave the vibrations, and relaxed with its cell in r²SCAN (our DFT code). The gap with vibrations is from one snapshot, so its difference from the gap at rest is noisy. A gap is at Γ. It passes over one filled level for every 20 anions, and up to as many empty ones that are spread over fewer than ten atoms. The optical permittivity is from r²SCAN in VASP.", "check_against_measurements": {"summary": "Barriers for holes were compared with 18 photoemission values from three groups, mostly of simple oxides on GaN. A change of insulator within one group's values was 0.63 eV off, against 1.03 eV for predicting no change, but among the metal oxides alone it was hardly better than predicting no change. Barriers for electrons failed the same check (1.6 eV off, no better than no change), and oxynitrides, the interface's own dipole and the other properties are unchecked.", "properties": {"barrier for holes": {"bar": "missed, with an error in a change of 0.63 eV, where 0.5 was allowed and predicting no change gives 1.03", "least_change_taken_as_resolved": "0.65 eV"}}, "failed": {"barrier for electrons": "an error in a change of 1.63 eV, against a bar of 0.50 and 1.60 for predicting no change"}}, "known_limit": "Against 12 measured cases on GaN and SiC, ten of this method's conduction edges were within about 0.8 eV, as often high as low. MgO's was about 3 eV too low, and that of an oxide of Al and Ti 1.5 eV too high. So a change in the barrier for electrons between insulators was no better than predicting none.", "caveats": ["By our own rule, a cell is partly crystallised if its cations' strongest Bragg peak is over half a perfect crystal's. Glassy ones have 0.15 to 0.4 of it, and some lie between.", "The hybrid's gaps of these glasses can miss those of real films by about 2 eV either way. Silica's is 9.9 eV against a measured 8.9 (Afanas'ev and Stesmans, 2000), and MgO's barriers on GaN are 2.3 eV for holes and 0.1 for electrons, against a measured 1.2 and 2.8 (Supardan and colleagues, 2019)."], "quench_ps": 13.8, "partly_crystallised": false, "density_g_cm3": 8.583, "optical_permittivity_zz": 4.24, "gap_ev": {"r2scan": 4.232, "hse06": 5.229, "dielectric_dependent_pbe0": 5.868, "dielectric_dependent_pbe0_with_vibrations": 5.892}, "cations": {"Hf": {"anions_around": 6.174, "median_bond_angstrom": 2.094}, "Ta": {"anions_around": 5.8, "median_bond_angstrom": 1.974}}, "largest_force_left_ev_angstrom": 0.05, "structure_from_learned_potential": {"lattice_angstrom": [[11.122, 0.0, 0.0], [0.0, 11.122, 0.0], [0.0, 0.0, 11.122]], "sites_fractional": [["O", 0.9136, 0.1447, 0.8945], ["Hf", 0.65, 0.4996, 0.2068], ["Hf", 0.6188, 0.8742, 0.627], ["O", 0.328, 0.5254, 0.6368], ["Hf", 0.4807, 0.5997, 0.6067], ["O", 0.8731, 0.7869, 0.044], ["O", 0.2492, 0.2796, 0.569], ["Hf", 0.7378, 0.1226, 0.8299], ["O", 0.3425, 0.057, 0.2888], ["O", 0.0255, 0.8757, 0.2624], ["Hf", 0.2889, 0.8868, 0.6004], ["O", 0.1166, 0.8174, 0.6447], ["O", 0.9607, 0.7805, 0.8136], ["O", 0.0715, 0.9878, 0.9328], ["O", 0.818, 0.4695, 0.6217], ["Hf", 0.9944, 0.1458, 0.0647], ["O", 0.3036, 0.8067, 0.7798], ["O", 0.7393, 0.9513, 0.9164], ["Hf", 0.228, 0.3934, 0.6939], ["O", 0.0881, 0.1123, 0.2187], ["O", 0.964, 0.0227, 0.6881], ["Hf", 0.8651, 0.9472, 0.3115], ["O", 0.2168, 0.2982, 0.3237], ["O", 0.1748, 0.7398, 0.9725], ["O", 0.9199, 0.6605, 0.5217], ["O", 0.8301, 0.5607, 0.1575], ["O", 0.6922, 0.4234, 0.026], ["O", 0.1442, 0.2023, 0.9689], ["O", 0.4874, 0.8792, 0.0645], ["O", 0.9267, 0.4207, 0.843], ["Ta", 0.2033, 0.5854, 0.0296], ["Ta", 0.7565, 0.5761, 0.5087], ["Ta", 0.7953, 0.7727, 0.8871], ["O", 0.5629, 0.1754, 0.8646], ["O", 0.5469, 0.0876, 0.152], ["O", 0.6915, 0.9443, 0.2542], ["O", 0.2213, 0.4787, 0.8904], ["Ta", 0.9353, 0.3615, 0.6864], ["O", 0.6183, 0.9545, 0.4769], ["Hf", 0.1338, 0.8466, 0.839], ["O", 0.8954, 0.118, 0.3706], ["O", 0.4204, 0.3603, 0.4107], ["O", 0.3679, 0.013, 0.9148], ["O", 0.4608, 0.8313, 0.2981], ["O", 0.8132, 0.2396, 0.7081], ["Ta", 0.5641, 0.271, 0.0454], ["Hf", 0.2803, 0.3187, 0.9722], ["O", 0.5066, 0.1592, 0.4091], ["O", 0.0018, 0.4104, 0.3801], ["Hf", 0.8827, 0.4544, 0.0123], ["Hf", 0.579, 0.5688, 0.9323], ["O", 0.2018, 0.0186, 0.7404], ["Hf", 0.3173, 0.4567, 0.2926], ["Ta", 0.1771, 0.9621, 0.2964], ["O", 0.4128, 0.6624, 0.9765], ["Hf", 0.3219, 0.1885, 0.435], ["O", 0.9723, 0.244, 0.5456], ["O", 0.2778, 0.6372, 0.1805], ["Ta", 0.9257, 0.6982, 0.1876], ["O", 0.0358, 0.5653, 0.0581], ["O", 0.2434, 0.9155, 0.1466], ["O", 0.869, 0.9299, 0.4963], ["O", 0.596, 0.4746, 0.5293], ["O", 0.3235, 0.2683, 0.8018], ["Ta", 0.5671, 0.2981, 0.4986], ["Hf", 0.939, 0.8266, 0.6256], ["O", 0.7761, 0.6062, 0.9092], ["O", 0.5087, 0.242, 0.6398], ["Hf", 0.4193, 0.1181, 0.7527], ["O", 0.6492, 0.6991, 0.5436], ["O", 0.394, 0.2119, 0.0625], ["Hf", 0.8381, 0.1172, 0.553], ["Hf", 0.4459, 0.8371, 0.8882], ["O", 0.2219, 0.5421, 0.4181], ["Hf", 0.3758, 0.0273, 0.0941], ["Hf", 0.6993, 0.0075, 0.0853], ["Hf", 0.5307, 0.9912, 0.3308], ["O", 0.7213, 0.2399, 0.4829], ["O", 0.4772, 0.4047, 0.9713], ["O", 0.0672, 0.4715, 0.6168], ["O", 0.5815, 0.3308, 0.2024], ["Hf", 0.0488, 0.2258, 0.371], ["O", 0.8229, 0.76, 0.2965], ["O", 0.0379, 0.6391, 0.3029], ["Ta", 0.0656, 0.1063, 0.8003], ["O", 0.1561, 0.0911, 0.4315], ["O", 0.607, 0.6438, 0.1068], ["O", 0.2316, 0.8677, 0.4265], ["O", 0.715, 0.0356, 0.6735], ["Hf", 0.4455, 0.7132, 0.1687], ["O", 0.0818, 0.2717, 0.7495], ["O", 0.4806, 0.5525, 0.27], ["O", 0.5476, 0.5636, 0.7593], ["O", 0.442, 0.7813, 0.5904], ["O", 0.3662, 0.0497, 0.5794], ["O", 0.7741, 0.8033, 0.7075], ["O", 0.5088, 0.9477, 0.7518], ["Ta", 0.0582, 0.5472, 0.4454], ["O", 0.8689, 0.0295, 0.1383], ["O", 0.9376, 0.3101, 0.0992], ["O", 0.613, 0.7581, 0.8784], ["O", 0.7152, 0.1782, 0.022], ["O", 0.7477, 0.5114, 0.3586], ["O", 0.2562, 0.4268, 0.1178]]}, "structure_after_r2scan": {"lattice_angstrom": [[11.1, -0.19, 0.005], [-0.19, 10.894, 0.037], [0.005, 0.037, 11.283]], "sites_fractional": [["O", 0.9126, 0.1439, 0.8957], ["Hf", 0.6536, 0.4978, 0.2048], ["Hf", 0.6214, 0.8771, 0.6239], ["O", 0.3268, 0.5293, 0.634], ["Hf", 0.4833, 0.5997, 0.605], ["O", 0.8711, 0.785, 0.0443], ["O", 0.2479, 0.2775, 0.571], ["Hf", 0.7351, 0.1235, 0.8325], ["O", 0.3388, 0.0576, 0.2902], ["O", 0.0164, 0.8756, 0.2609], ["Hf", 0.29, 0.8756, 0.5928], ["O", 0.117, 0.8182, 0.6458], ["O", 0.963, 0.7802, 0.8143], ["O", 0.0679, 0.9842, 0.9321], ["O", 0.8203, 0.4752, 0.6181], ["Hf", 0.9929, 0.1434, 0.0652], ["O", 0.306, 0.8014, 0.7707], ["O", 0.7419, 0.9508, 0.9171], ["Hf", 0.2281, 0.3919, 0.6943], ["O", 0.083, 0.1142, 0.2206], ["O", 0.9673, 0.0215, 0.69], ["Hf", 0.8571, 0.9464, 0.3144], ["O", 0.2166, 0.3009, 0.3266], ["O", 0.1877, 0.7457, 0.9702], ["O", 0.9252, 0.6665, 0.517], ["O", 0.8338, 0.5562, 0.1575], ["O", 0.6925, 0.4179, 0.025], ["O", 0.1427, 0.2032, 0.9675], ["O", 0.4972, 0.8782, 0.061], ["O", 0.9278, 0.4292, 0.8404], ["Ta", 0.2117, 0.5876, 0.0289], ["Ta", 0.7605, 0.5811, 0.5027], ["Ta", 0.7973, 0.7742, 0.8867], ["O", 0.5585, 0.1694, 0.8666], ["O", 0.5478, 0.0874, 0.1563], ["O", 0.6858, 0.9394, 0.2556], ["O", 0.2246, 0.4796, 0.892], ["Ta", 0.9352, 0.3697, 0.6865], ["O", 0.6246, 0.9657, 0.4766], ["Hf", 0.1393, 0.8481, 0.8368], ["O", 0.8873, 0.1215, 0.3708], ["O", 0.4209, 0.3655, 0.4153], ["O", 0.3641, 0.9986, 0.9186], ["O", 0.4553, 0.836, 0.2927], ["O", 0.8132, 0.2415, 0.7099], ["Ta", 0.5657, 0.2655, 0.0463], ["Hf", 0.2863, 0.3196, 0.9715], ["O", 0.5028, 0.1629, 0.4101], ["O", 0.0037, 0.4137, 0.383], ["Hf", 0.8872, 0.4575, 0.01], ["Hf", 0.582, 0.5647, 0.9316], ["O", 0.2069, 0.0266, 0.7499], ["Hf", 0.3188, 0.46, 0.293], ["Ta", 0.1731, 0.9634, 0.2968], ["O", 0.4097, 0.6569, 0.9807], ["Hf", 0.3189, 0.1899, 0.4369], ["O", 0.9722, 0.2463, 0.5467], ["O", 0.2818, 0.6384, 0.1826], ["Ta", 0.9274, 0.7029, 0.1895], ["O", 0.0413, 0.568, 0.0554], ["O", 0.2357, 0.9148, 0.1481], ["O", 0.8674, 0.9296, 0.4977], ["O", 0.5998, 0.4764, 0.5366], ["O", 0.3229, 0.2679, 0.8016], ["Ta", 0.5665, 0.2995, 0.5037], ["Hf", 0.9394, 0.8317, 0.6296], ["O", 0.7743, 0.6028, 0.908], ["O", 0.5066, 0.2366, 0.6418], ["Hf", 0.4094, 0.1114, 0.7538], ["O", 0.6548, 0.7047, 0.5373], ["O", 0.3922, 0.2034, 0.0598], ["Hf", 0.8343, 0.1192, 0.5536], ["Hf", 0.4452, 0.8303, 0.8854], ["O", 0.2274, 0.5503, 0.4157], ["Hf", 0.3769, 0.0185, 0.0957], ["Hf", 0.693, 0.9977, 0.0855], ["Hf", 0.5307, 0.9962, 0.3329], ["O", 0.7197, 0.2433, 0.4881], ["O", 0.4778, 0.3991, 0.9679], ["O", 0.0711, 0.4773, 0.6148], ["O", 0.5758, 0.329, 0.2008], ["Hf", 0.0451, 0.2271, 0.3739], ["O", 0.8168, 0.7521, 0.2962], ["O", 0.0393, 0.6398, 0.2999], ["Ta", 0.065, 0.1089, 0.8053], ["O", 0.1502, 0.0896, 0.4312], ["O", 0.6098, 0.6408, 0.1019], ["O", 0.2233, 0.8616, 0.4231], ["O", 0.718, 0.0337, 0.6781], ["Hf", 0.4518, 0.7116, 0.1677], ["O", 0.0781, 0.2773, 0.7514], ["O", 0.4864, 0.5549, 0.2706], ["O", 0.5405, 0.5746, 0.7612], ["O", 0.4461, 0.7817, 0.5801], ["O", 0.3613, 0.0443, 0.5774], ["O", 0.7733, 0.8023, 0.7097], ["O", 0.5081, 0.944, 0.7491], ["Ta", 0.0638, 0.5545, 0.4451], ["O", 0.8629, 0.0257, 0.1399], ["O", 0.9373, 0.3094, 0.094], ["O", 0.6145, 0.7577, 0.8855], ["O", 0.713, 0.1727, 0.0215], ["O", 0.7445, 0.5066, 0.359], ["O", 0.2629, 0.4257, 0.117]]}, "run_times": ["r²SCAN and HSE06 on the channel's crystal in our DFT code (8 atoms): 8 s on 16 vCPUs (Intel Xeon).", "melt, quench and vibrations of the glass with PET-MAD, 6 runs (104 atoms): 1,465 to 3,469 s each on 4 vCPUs (AMD EPYC, Intel Xeon).", "r²SCAN relaxation of the glass in our DFT code, 6 runs (104 atoms): 164 to 480 s each on 16 vCPUs (AMD EPYC).", "levels of the glass in our DFT code, once with HSE06 and twice with dielectric-dependent PBE0, 6 runs (104 atoms): 425 to 805 s each on 16 vCPUs (AMD EPYC, Intel Xeon).", "melt and quench of the insulator on the channel with PET-MAD, 10 runs (265 atoms): 1,236 to 1,902 s each on 16 vCPUs (AMD EPYC).", "r²SCAN relaxation of the stack in our DFT code, 10 runs (361 atoms): 181 to 518 s each on 16 vCPUs (AMD EPYC)."]}